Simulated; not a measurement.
{"title": "Cl* + H* → HCl(g), at neighbouring atoms of two dimers in one row (Si–Cl and Si–H) on otherwise H-covered Si(001)-2×1, with one P atom as the first atom's partner in its dimer", "sort": "recombinative desorption", "process": "epitaxy on Si from the vapour, or its doping, pretreatment or contamination", "equation": "Cl* + H* → HCl(g)", "surface": "H-covered Si(001)-2×1, with one P atom as the first atom's partner in its dimer: rows of dimers, eight to a cell. Each dangling bond bears H, except on P and at the reacting site. The site is neighbouring atoms of two dimers in one row (Si and Si), of which the first bears Cl and the second H. In the equation, * marks a group on the surface.", "series": [{"series": "recombinative desorption, as a guest atom changes (reaction: Cl* + H* → HCl(g); crystal: Si; face: (001)-2×1; cover of the other sites: H; at neighbouring atoms of two dimers in one row (Si–Cl and Si–H))", "what_changes": "a guest atom", "here": "with one P atom as the first atom's partner in its dimer"}, {"series": "recombinative desorption, as the reaction changes (crystal: Si; face: (001)-2×1; cover of the other sites: H; site: neighbouring atoms of two dimers in one row; a guest atom: with one P atom as the first atom's partner in its dimer)", "what_changes": "the reaction", "here": "Cl* + H* → HCl(g), at neighbouring atoms of two dimers in one row (Si–Cl and Si–H)"}, {"series": "recombinative desorption, as the cover of the other sites changes (reaction: Cl* + H* → HCl(g); crystal: Si; face: (001)-2×1; a guest atom: with one P atom as the first atom's partner in its dimer; at neighbouring atoms of two dimers in one row (Si–Cl and Si–H))", "what_changes": "the cover of the other sites", "here": "H"}, {"series": "recombinative desorption, as the crystal changes (reaction: Cl* + H* → HCl(g); face: (001)-2×1; cover of the other sites: H; site: neighbouring atoms of two dimers in one row; a guest atom: with one P atom as the first atom's partner in its dimer)", "what_changes": "the crystal", "here": "Si, at neighbouring atoms of two dimers in one row (Si–Cl and Si–H)"}], "method": {"slab": "The slab has 7 atomic layers, and was built at the bulk's r²SCAN+rVV10 lattice constants. Its lowest two layers are held, as is the underside's ending of H. The top's reconstruction and cover were chosen, and weren't tested against others. For this record DFT relaxed all but the 64 held atoms of the slab's 159 (Si₁₁₁PH₄₆Cl), in a periodic cell of 15.37 by 15.37 Å at 90° (2.36 nm²) that is 25 Å high.", "dft": "Plane-wave PAW DFT in our DFT code, with a cutoff of 510 eV (around which the plane waves fade out), the single k-point (0.25, 0.25), Gaussian smearing of 0.02 eV and a dipole correction. Each gas is one molecule in a box, at the same cutoff. Structures were converged on r²SCAN+rVV10's own forces, to 0.03 eV/Å unless a doubt says otherwise, by our optimiser, in which a learned potential only chooses the next point. Each energy is then a single point with a search for lower electronic states, magnetic ones included. The values in HSE06-D3(BJ), rev-vdW-DF2 and RPBE are such single points on r²SCAN+rVV10's structures, and not those methods' own minima or saddles. RPBE has no dispersion term, so can put a state that dispersion binds, as it does a large adsorbed molecule, far too high.", "search": "Paths were searched with the potential PET-MAD (PET-MAD-S 1.6, learned from r²SCAN without spin), with D3(BJ) added. From 1 choice of reacting atoms it relaxed 325 poses with the bonds half made, tried to climb from 3 of them to saddles, and drove the bonds from 30 other starts, and found 30 paths, repeats included. 3 of the lowest paths were then tried in DFT. A path, or another reaction altogether, may exist.", "zero_point_terms": "They are harmonic, from the vibrations of 10 atoms at and around the reacting bonds, with all the others held. Each is for r²SCAN+rVV10's own states, and needn't suit a method whose value is between others."}, "known_errors": ["This sort of step missed our check against measurements. Against 6 measured barriers to the desorption of H₂ from Si, Ge and diamond, and of HCl and HBr from Ge, with zero-point terms added and the lowest of our mechanisms for each, r²SCAN+rVV10 was off by 0.33 eV on average (15% of their mean size), and too high in 4. On the same structures the error was 0.34 eV (15%) in HSE06-D3(BJ), 0.43 eV (19%) in rev-vdW-DF2, 0.49 eV (21%) in RPBE. Of 8 differences over 0.3 eV between those cases, r²SCAN+rVV10 had the right sign in 8, and was off by 0.63 eV (39%) on average. Most of the references rest on desorption peaks with an assumed prefactor, and are uncertain by about 15%. The largest misses, on diamond, are each for one mechanism. ", "In 94 random steps of this kind, a second search with two to four times the tries found a path more than 0.1 eV lower, or one with no barrier, in 6, where barriers averaged 1.0 eV. Six slower ones hadn't ended, and neither search can find a mechanism that wasn't among its routes.", "On our structures, mostly of non-metals, VASP's single points repeated 133 of r²SCAN+rVV10's barriers to 0.008 eV on average (1% of their mean size), and 159 reaction energies to 0.012 eV (1%). A finer k-mesh moved such values by under 0.01 eV on average (under 1%), and by 0.17 eV at most.", "Energies are electronic ones, extrapolated to no smearing, with no zero-point, thermal or entropy terms and no spin–orbit coupling. They hold for this slab and coverage, and the slab's size wasn't varied for this case."], "reacting_bonds": {"where_the_product's_search_began": "the two groups join and leave", "bonds_to_form": ["Cl159–H158"], "bonds_to_break": ["Si15–H158"], "bonds_free_to_break_or_stay": ["Si11–Cl159"]}, "outcome": "No path for this step was found, so the barrier is unknown. One search ended thus: “The search hadn't ended after 540 DFT calculations.” The product is the lowest that a separate search with the potential found, relaxed by DFT.", "values": [{"quantity": "barrier", "definition": "No path was found.", "eV": null}, {"quantity": "reaction energy", "definition": "The energy of the products apart less that of the surface before the step. It's negative where the step releases energy. The surface after is the lowest of 3 relaxed forms.", "eV": {"r²SCAN+rVV10": 3.21, "HSE06-D3(BJ)": 3.21, "rev-vdW-DF2": 3.14, "RPBE": 2.79}, "agreement": "The slab's 3 methods with dispersion agree on the sign, and span 0.07 eV, or 2% of r²SCAN+rVV10's value. RPBE, without dispersion, has the same sign as r²SCAN+rVV10.", "zero_point_term_to_add_eV": {"r²SCAN+rVV10": -0.08}}], "states": {"about": "All of these are r²SCAN+rVV10's, unless a key names another method. An atom's number is its place in the cell, and a bonded neighbour is any atom within about 1.3 times the sum of the covalent radii, which at a saddle can be a mere contact. Energies count from the surface before the step, with any arriving gas far away. Stiff vibrations are the harmonic ones above 1300 cm⁻¹, of the atoms around the reacting bonds alone. Bader's charges are left out where their basins were doubtful, and on a slab with covalent bonds between like atoms, where their signs can mislead. Löwdin's are on another scale, and are too positive by the electrons that their orbitals miss, as their mean shows. Atoms' moments are Hirshfeld's. A slab's gap and edges are those of the whole thin slab at its k-points, surface states and underside included, so they aren't the material's own. Those points omit Γ, so they can overstate even the slab's gap, and serve only to compare states. Where a molecule has no bound empty level, its LUMO is a state of its box. The dipole is the whole cell's, and is positive where its positive end is on top.", "in_order": [{"state": "the surface before the step", "is": "a minimum", "energy_eV": 0.0, "lengths_Å": {"Cl159–H158": 3.84, "Si15–H158": 1.49, "Si11–Cl159": 2.08}, "stiff_vibrations_per_cm": [2161, 2169], "bonded_neighbours_Å": {"Si11": "Cl159 2.08, P12 2.34, Si27 2.36, Si23 2.36", "Si15": "H158 1.49, Si27 2.35, Si31 2.36, Si16 2.41", "H158": "Si15 1.49", "Cl159": "Si11 2.08"}, "loewdin_charges_e": {"Si11": 0.46, "Si15": 0.15, "H158": -0.04, "Cl159": -0.24, "mean of all atoms": 0.04}, "gap_eV": {"r²SCAN+rVV10": 1.93, "HSE06-D3(BJ)": 2.39}, "band_edges_from_the_vacuum_eV": {"r²SCAN+rVV10": {"highest_filled": -5.51, "lowest_empty": -3.58}, "HSE06-D3(BJ)": {"highest_filled": -5.77, "lowest_empty": -3.38}}, "dipole_e_Å": 0.0}, {"state": "the surface after the step", "is": "a minimum", "stiff_vibrations_per_cm": [2160], "bonded_neighbours_Å": {"Si11": "P12 2.33, Si23 2.35, Si27 2.35", "Si15": "Si27 2.34, Si31 2.34, Si16 2.40"}, "loewdin_charges_e": {"Si11": 0.12, "Si15": 0.02, "mean of all atoms": 0.04}, "moments_muB": {"cell": 0.0, "Si15": -0.57, "Si11": 0.56}, "gap_eV": {"r²SCAN+rVV10": 1.13, "HSE06-D3(BJ)": 1.44}, "band_edges_from_the_vacuum_eV": {"r²SCAN+rVV10": {"highest_filled": -5.07, "lowest_empty": -3.94}, "HSE06-D3(BJ)": {"highest_filled": -5.23, "lowest_empty": -3.8}}, "dipole_e_Å": 0.12}, {"state": "the leaving gas", "is": "a molecule of HCl", "lengths_Å": {"Cl159–H158": 1.28}, "stiff_vibrations_per_cm": [2975], "bonded_neighbours_Å": {"H158": "Cl159 1.28", "Cl159": "H158 1.28"}, "loewdin_charges_e": {"H158": 0.28, "Cl159": -0.19, "mean of all atoms": 0.05}, "homo_lumo_gap_eV": {"r²SCAN+rVV10": 7.77, "HSE06-D3(BJ)": 8.29}}]}, "structures": {"about": "Positions in Å of the reacting groups and the atoms that hold them, with the vacuum along +z. The slab is periodic in its plane, so two bonded atoms may be printed a cell apart. The minima and saddles are r²SCAN+rVV10's.", "the surface before the step": "Si11 8.56 7.69 14.89; P12 10.90 7.69 15.05; Si15 8.42 11.52 14.99; Si16 10.83 11.48 14.98; Si23 7.82 5.76 13.75; Si27 7.82 9.62 13.75; Si31 7.80 13.45 13.78; H158 7.87 11.50 16.38; Cl159 7.87 7.69 16.85", "the surface after the step": "Si11 8.57 7.68 14.87; P12 10.89 7.68 15.05; Si15 8.44 11.54 14.94; Si16 10.83 11.48 14.98; Si23 7.82 5.75 13.75; Si27 7.80 9.62 13.78; Si31 7.80 13.46 13.77"}, "run_times": ["relaxations with the learned potential PET-MAD and D3(BJ) (159 atoms): 28 s on 8 vCPUs (AMD EPYC).", "search for the step's paths with the learned potential PET-MAD and D3(BJ), 2 runs (159 atoms): 1,616 to 4,169 s each on 16 vCPUs (AMD EPYC).", "r²SCAN+rVV10 relaxation in our DFT code, with the learned potential PET-MAD choosing the steps, 4 runs (157 to 159 atoms): 60 to 235 s each on 16 vCPUs (AMD EPYC).", "r²SCAN+rVV10 single point in our DFT code, with a search for lower electronic states, 5 runs (157 to 159 atoms): 95 to 346 s each on 16 vCPUs (AMD EPYC, Intel Xeon).", "r²SCAN+rVV10 search for saddles and their ends in our DFT code, with the learned potential PET-MAD choosing the steps, 2 runs (159 atoms): 4,752 to 24,673 s each on 16 vCPUs (AMD EPYC).", "search for the lowest product with the learned potential PET-MAD and D3(BJ) (159 atoms): 188 s on 16 vCPUs (AMD EPYC).", "r²SCAN+rVV10 relaxation of a molecule in our DFT code, with the learned potential PET-MAD choosing the steps (2 atoms): 19 s on 8 vCPUs (AMD EPYC).", "r²SCAN+rVV10 single point of a molecule in our DFT code, with a search for lower electronic states (2 atoms): 18 s on 8 vCPUs (AMD EPYC).", "rev-vdW-DF2 single point of a molecule in our DFT code, with a search for lower electronic states (2 atoms): 20 s on 8 vCPUs (AMD EPYC).", "RPBE single point of a molecule in our DFT code, with a search for lower electronic states (2 atoms): 9 s on 8 vCPUs (AMD EPYC).", "HSE06-D3(BJ) single point of a molecule in our DFT code, with a search for lower electronic states (2 atoms): 18 s on 8 vCPUs (AMD EPYC).", "rev-vdW-DF2 single point in our DFT code, with a search for lower electronic states, 2 runs (157 to 159 atoms): 103 to 188 s each on 16 vCPUs (AMD EPYC, Intel Xeon).", "RPBE single point in our DFT code, with a search for lower electronic states, 2 runs (157 to 159 atoms): 49 to 129 s each on 16 vCPUs (AMD EPYC).", "HSE06-D3(BJ) single point in our DFT code, with a search for lower electronic states, 2 runs (157 to 159 atoms): 21 s each on one H200.", "r²SCAN+rVV10 force constants by finite differences in our DFT code, 2 runs (157 to 159 atoms): 757 to 2,317 s each on 16 vCPUs (AMD EPYC).", "r²SCAN+rVV10 force constants by finite differences in our DFT code (2 atoms): 35 s on 8 vCPUs (AMD EPYC)."]}